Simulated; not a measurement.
{"formula": "MgTi3V5O16", "space_group": "P1", "property": "orbital make-up of the electronic states", "method": {"name": "r²SCAN+U (U = 1.4 eV on Ti and 1 eV on V), with Löwdin's projections of the states", "program": "our DFT code", "known_error": "In our tests on eleven compounds of Cr to Ni, VASP's U, which acts on other orbitals than our DFT code's, gave the d states 1 to 9 points more of the valence edge, in one made the lowest empty state another band's, and moved the d states' centre up by up to 0.4 eV and the anion's p down by up to 0.6 in the five where those were compared, while another choice of orbitals often changes a share by 10 to 60% of itself."}, "notes": ["Our DFT code projects the states on free atoms' orbitals, made orthogonal by Löwdin's method, and our own script averages over energy, so counts and shares are approximate.", "A shell's centre is the mean energy of the middle 80% of its filled states, over all its element's atoms, and its marks are the means around their 10% and 90% points. Its count includes its share of the bonds, so a formally empty shell has one too.", "What a shell has below the lowest energy that is counted, as in the 2s bands of N, O and F, is left out, so its count can be short.", "Energies are from the valence-band top, and states are counted down to −12 eV. A shell may have gaps between its marks, so its centre is a mean and needn't be a level. Weight in a distant band can pull a mark far out, and the centre too.", "The U lowers the filled states of the shell that it acts on and raises the empty ones, so these figures depend on its size.", "The shares of the highest filled and the lowest empty state are means over any states that are degenerate with them. Those within 0.3 eV can differ, since a flatter band nearby can outweigh that state.", "The rest of the states lies in shells that aren't named, such as most elements' outer s, or in no orbital, as between the atoms. Most metals' empty p shells aren't projected on, so their neighbours' counts and shares take in part of that weight.", "The remaining notes are on the crystal's structure and ground state.", "In our tests on oxides, the gap in r²SCAN with a U missed measured ones by 0.5 eV on average, and was about as often too wide as too narrow.", "r²SCAN+U can choose the wrong magnetic order, or give one to a crystal that really has none."], "caution": "The crystal's structure or ground state is in some doubt; see the notes after the results.", "structure": {"cell": {"a": 5.819, "b": 5.854, "c": 9.237, "alpha": 89.2, "beta": 89.3, "gamma": 60.5}, "sites": [["Mg", "1a", 0.0023, 0.0017, -0.0005], ["Ti", "1a", 0.3399, 0.3487, 0.2137], ["Ti", "1a", 0.5349, 0.0397, 0.7367], ["Ti", "1a", 1.0037, 0.4954, 0.7481], ["V", "1a", 0.0767, 0.9558, 0.7007], ["V", "1a", 0.3594, 0.8415, 0.2593], ["V", "1a", 0.52, 0.5266, 0.9633], ["V", "1a", 0.8398, 0.3532, 0.2577], ["V", "1a", 0.8498, 0.8371, 0.4601], ["O", "1a", 0.0004, 0.5057, 0.3424], ["O", "1a", 0.1661, 0.1621, 0.1355], ["O", "1a", 0.1726, 0.6869, 0.6001], ["O", "1a", 0.2027, 0.185, 0.6336], ["O", "1a", 0.2076, 0.6638, 0.1083], ["O", "1a", 0.3518, 0.8563, 0.8482], ["O", "1a", 0.3628, 0.352, 0.8448], ["O", "1a", 0.4931, 0.4959, 0.3425], ["O", "1a", 0.502, 0.0022, 0.3454], ["O", "1a", 0.6469, 0.6488, 0.1236], ["O", "1a", 0.6611, 0.2129, 0.1079], ["O", "1a", 0.721, 0.6983, 0.622], ["O", "1a", 0.7316, 0.1244, 0.6041], ["O", "1a", 0.8707, 0.3246, 0.8562], ["O", "1a", 0.8839, 0.8464, 0.8416], ["O", "1a", 0.9987, 0.0047, 0.3419]], "relaxed_in": "r²SCAN+U (U = 1.4 eV on Ti and 1 eV on V)", "starting_structure": "a calculated one from the Alexandria database"}, "values": {"filled_shells": {"Ti 3d": {"electrons_per_atom": 1.9, "centre_eV": -4.95, "lower_mark_eV": -6.3, "upper_mark_eV": -2.8}, "V 3d": {"electrons_per_atom": 3.0, "centre_eV": -3.26, "lower_mark_eV": -6.1, "upper_mark_eV": -0.2}, "O 2p": {"electrons_per_atom": 4.9, "centre_eV": -4.28, "lower_mark_eV": -6.1, "upper_mark_eV": -2.5}}, "shares_within_0.3_eV_of_the_valence_band_top_percent": {"V 3d": 77, "O 2p": 18, "Ti 3d": 3, "the rest": 2}, "shares_within_0.3_eV_of_the_conduction_band_bottom_percent": {"V 3d": 73, "O 2p": 16, "Ti 3d": 8, "the rest": 2}, "shares_of_the_highest_filled_state_percent": {"V 3d": 76, "O 2p": 20, "Ti 3d": 3, "the rest": 1}, "shares_of_the_lowest_empty_state_percent": {"V 3d": 71, "O 2p": 15, "Ti 3d": 12, "the rest": 2}, "other_spins_edge_below_the_valence_band_top_eV": 0.29, "other_spins_edge_above_the_conduction_band_bottom_eV": 0.47, "top_and_bottom_have_opposite_spins": false}, "ground_state": {"method": "r²SCAN+U", "program": "our DFT code", "energy_above_hull_meV_per_atom": 95, "magnetic_order": "ferrimagnetic", "kind_of_order_is_decided_in_this_method": false}, "notes_on_the_results": {"notes": ["The remaining notes are on the crystal's structure and ground state.", "The magnetic order is undecided, since the lowest states are too close to rank with confidence.", "The electrons with a U may settle in several states, and this is the lowest that a search found in this cell."]}, "run_times": {"this_property": ["Our DFT code, r²SCAN+U single point with density of states (25 atoms, 144 k-points, 726-point k-mesh for the density of states, spin-polarised): 17 min on 16 vCPUs (Intel Xeon)."]}}